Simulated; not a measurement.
{"formula": "NaCa2SbO", "space_group": "P4/mmm", "property": "Mössbauer parameters", "of": {"nucleus": "121Sb"}, "method": {"name": "r²SCAN", "program": "dft", "known_error": "In our tests its isomer shifts missed 16 measured ones by 0.5 mm/s on average, and its quadrupole couplings missed 83 measured ones of various elements, three of them Sb's, by 10% in the median."}, "notes": ["The parameters are for atoms at rest. Velocities are for the γ ray of 37.13 keV. The coupling is eQVzz, for the ground level's tabulated quadrupole moment Q of −543 mb (Stone, IAEA, INDC(NDS)-0833, 2021).", "The isomer shift is against InSb, from the density at the nucleus by a straight line that is fitted to the measured shifts of 16 sites. In our tests that line put InSb itself at +0.47 mm/s, and not at zero. How well it ranks similar crystals hasn't been tested.", "Spin–orbit coupling is left out, which can move the gradients at and beside Sb. In our tests it moved some heavy elements' by next to nothing, and Bi's in Bi₂Se₃ by over half.", "The remaining notes are on the crystal's structure and ground state.", "With spin–orbit coupling a gap in r²SCAN is usually too narrow, so it needn't be nearer the real one than the gap without."], "caution": "The crystal's structure or ground state is in some doubt; see the notes after the results.", "values": {"sites": {"Sb": {"isomer_shift_mm_per_s": 1.91, "quadrupole_coupling_mm_per_s": -1.68, "Vzz_1e21_V_per_m2": 3.83, "asymmetry": 0, "Vzz_axis": "along c"}}}, "structure": {"cell": {"a": 4.77, "c": 4.652}, "sites": [["Na", "1a", 0, 0, 0], ["Ca", "2e", 0, 0.5, 0.5], ["Sb", "1c", 0.5, 0.5, 0], ["O", "1b", 0, 0, 0.5]], "relaxed_in": "r²SCAN", "starting_structure": "a calculated one from the Alexandria database"}, "ground_state": {"method": "r²SCAN", "program": "dft", "energy_above_hull_meV_per_atom": 36, "magnetic_order": "none"}, "notes_on_the_results": {"notes": ["By Löwdin's projections, Sb's valence shell holds 1.57 s and 4.37 p electrons, of which the p orbital along the axis of Vzz holds 1.41 electrons, and the two across it 1.48 each on average. These counts move charge from anions to cations, so they compare only between sites with like neighbours, and to about 0.03 electron. In our tests an imbalance of under 0.2 electron followed the gradient poorly. In a few test crystals an s electron was worth about −19 mm/s of shift, and a p electron +1.", "The remaining notes are on the crystal's structure and ground state.", "Without spin–orbit coupling, a narrow gap in r²SCAN of a compound of Sb, Te, Hg or Tl can be too wide as well as too narrow."]}, "run_times": {"this_property": ["r²SCAN single point with electric field gradients (5 atoms, 360 k-points): 9 s on 4 vCPUs (Intel Xeon).", "r²SCAN single point (5 atoms, 360 k-points): 10 s on 4 vCPUs (Intel Xeon).", "Together these used 76 vCPU-seconds."]}}